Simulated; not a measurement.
{"formula": "Cu2HgSiTeS3", "space_group": "Cm", "property": "Seebeck coefficient against doping and temperature", "of": {"carriers": "holes"}, "method": {"name": "Boltzmann equation at a constant relaxation time, on HSE06's bands with spin–orbit coupling, as our own script fitted them to its levels and r²SCAN's", "program": "The DFT code and BoltzTraP2 26.3.1", "known_error": "In our tests on 16 doped crystals with gaps under 1 eV in r²SCAN, it missed 66 measured coefficients by 20 μV/K in the median, and nine in ten by under 70."}, "notes": ["BoltzTraP2 interpolated the bands from 568 k-points that symmetry leaves distinct, and misses further points near the edges by about 1 meV.", "Each mass is that of one parabolic band with as many holes and the same conductivity or Seebeck coefficient.", "The values without an axis are for grains of all orientations side by side. In so low a symmetry the axes are the conductivity's principal ones, which are found anew at each doping and temperature.", "While one sign of carrier conducts, the coefficient depends on how the relaxation time changes with energy, and not on its length. The second set of values has scattering in proportion to the density of states, which in doped crystals missed measurements by more, nearly always falling short, and sometimes had the wrong sign.", "The highest power factor is sought among the dopings of 10¹⁷ to 10²¹ per cm³ that give the coefficient the carriers' own sign, and leave the Fermi level within 0.5 eV of the gap.", "Doping only moves the Fermi level in the static crystal's bands, which is crude at 10²¹ per cm³. Phonon drag and polarons are left out, and whether the crystal can be so doped or so heated isn't calculated.", "The remaining notes are on the crystal's structure and ground state.", "r²SCAN puts Cu's and Ag's filled d levels too high, so such a compound's gap is typically 0.6 to 1.1 eV too narrow, and can close."], "caution": "Some of these results are doubtful; see the notes after them.", "values": {"net_doping_per_cm3": [1e+18, 1e+19, 1e+20, 1e+21], "seebeck_coefficient_microvolt_per_K": {"300 K": [581, 384, 193, 61], "600 K": [672, 474, 280, 112], "900 K": [716, 528, 332, 150]}, "seebeck_coefficient_with_scattering_by_density_of_states_microvolt_per_K": {"300 K": [532, 336, 148, 26], "600 K": [615, 417, 222, 60], "900 K": [506, 466, 271, 93]}, "seebeck_coefficient_by_axis_microvolt_per_K": {"best conducting": {"300 K": [587, 390, 199, 63], "600 K": [678, 480, 285, 113], "900 K": [720, 529, 333, 147]}, "second": {"300 K": [567, 369, 178, 47], "600 K": [650, 452, 258, 95], "900 K": [698, 508, 313, 137]}, "third": {"300 K": [624, 427, 236, 83], "600 K": [723, 525, 328, 148], "900 K": [746, 578, 381, 192]}}, "conductivity_over_relaxation_time_1e18_per_ohm_m_s": {"300 K": [0.041, 0.41, 3.9, 31], "600 K": [0.035, 0.35, 3.4, 29], "900 K": [0.03, 0.3, 2.9, 25]}, "conductivity_over_relaxation_time_by_axis_1e18_per_ohm_m_s": {"best conducting": {"300 K": [0.065, 0.65, 6.5, 55], "600 K": [0.059, 0.59, 5.8, 51], "900 K": [0.051, 0.51, 5.0, 44]}, "second": {"300 K": [0.049, 0.49, 4.6, 27], "600 K": [0.036, 0.36, 3.5, 24], "900 K": [0.028, 0.28, 2.7, 21]}, "third": {"300 K": [0.0073, 0.073, 0.79, 11], "600 K": [0.0092, 0.092, 0.95, 11], "900 K": [0.01, 0.099, 1.0, 10]}}, "undoped_seebeck_coefficient_microvolt_per_K": {"900 K": -380}, "undoped_seebeck_coefficient_with_scattering_by_density_of_states_microvolt_per_K": {"900 K": -653}, "undoped_seebeck_coefficient_by_axis_microvolt_per_K": {"best conducting": {"900 K": -266}, "second": {"900 K": -524}, "third": {"900 K": -384}}, "undoped_conductivity_over_relaxation_time_1e18_per_ohm_m_s": {"900 K": 0.0054}, "undoped_conductivity_over_relaxation_time_by_axis_1e18_per_ohm_m_s": {"best conducting": {"900 K": 0.0071}, "second": {"900 K": 0.0055}, "third": {"900 K": 0.0036}}, "undoped_carriers_of_each_sign_per_cm3": {"900 K": 4.1e+16}, "fermi_level_below_the_valence_band_top_eV": {"300 K": [-0.11, -0.05, 0.02, 0.16], "600 K": [-0.28, -0.16, -0.04, 0.14], "900 K": [-0.48, -0.3, -0.11, 0.11]}, "conductivity_mass_in_electron_masses": {"300 K": [0.69, 0.7, 0.71, 0.91], "600 K": [0.81, 0.81, 0.83, 0.99], "900 K": [0.95, 0.95, 0.97, 1.1]}, "seebeck_mass_in_electron_masses": {"300 K": [2.0, 2.0, 2.0, 2.1], "600 K": [2.0, 2.0, 2.0, 2.1], "900 K": [2.0, 2.0, 2.0, 2.0]}, "highest_power_factor_over_relaxation_time_1e10_W_per_m_K2_s": {"300 K": 16, "600 K": 38, "900 K": 58}, "doping_at_that_power_factor_per_cm3": {"300 K": 2e+20, "600 K": 5e+20, "900 K": 8e+20}, "seebeck_coefficient_at_that_power_factor_microvolt_per_K": {"300 K": 146, "600 K": 151, "900 K": 164}, "gap_of_these_bands_eV": 1.21}, "structure": {"cell": {"a": 8.026, "b": 7.975, "c": 6.559, "beta": 125.86}, "sites": [["Cu", "4b", 0, 0.2242, 0], ["Hg", "2a", 0.4974, 0, 0.4831], ["Si", "2a", 0.9566, 0, 0.454], ["Te", "2a", 0.341, 0, 0.7563], ["S", "2a", 0.8876, 0, 0.7272], ["S", "4b", 0.348, 0.2834, 0.2122]], "relaxed_in": "r²SCAN", "starting_structure": "a calculated one from the Open Quantum Materials Database"}, "ground_state": {"method": "r²SCAN", "program": "dft", "energy_above_hull_meV_per_atom": 91, "magnetic_order": "none"}, "notes_on_the_results": {"notes": ["The bands are r²SCAN's, corrected by a fit to HSE06's own levels at 44 k-points. Near the edges the fit misses a point that is left out of it by about 7 meV, on average.", "The bands have a gap of 1.21 eV, against a gap of 0.53 eV in r²SCAN with spin–orbit coupling.", "Within 0.3 eV of their top, the valence bands have maxima at Γ (one valley), at the zone-boundary point k = (1, 0, −0.5) (one valley) and at Γ (one valley, 0.14 eV lower). Here k is in the reciprocal axes of the conventional cell. Near the valence band's top the fit misses one of HSE06's own levels by 36 meV, so a valley there may be only the fit's, and the holes' masses and coefficients may be well off. Valleys with a barrier of under 15 meV between them count as one.", "The undoped crystal's own electrons and holes change the coefficient by 10 μV/K or more up to 10¹⁸ per cm³ at 900 K, and the second set's often at heavier doping and lower temperature too. Those values hang on the gap, and on giving electrons and holes the same relaxation time.", "The undoped values hang on the gap, and the coefficient above all on the assumption that electrons and holes have the same relaxation time. At 900 K they hold only for a perfect crystal, since a real one's defects can outnumber so few carriers. At 300 and 600 K the gap is too wide for the sums to give them."]}, "run_times": {"this_property": ["r²SCAN+SOC single point with band energies, 9 runs (8 atoms, 5×5×5 k-mesh): from 14 s (bands at 4 k-points) to 43 s (bands at 135 k-points) on 16 vCPUs (AMD EPYC), summing to 4.4 min.", "Gaussian-process model of a hybrid's correction to the bands, 3 runs: 3 to 5 s each on 4 vCPUs (AMD EPYC), summing to 12 s.", "HSE06+SOC single point with band energies, 2 runs (8 atoms, 3×3×3 k-mesh, light settings): 91 s (bands at 15 k-points) and 2.0 min (bands at 19 k-points) on 16 vCPUs (AMD EPYC).", "BoltzTraP2, band interpolation and Boltzmann transport (8 atoms, 10 bands, 568 irreducible k-points): 46 s on 4 vCPUs (AMD EPYC).", "BoltzTraP2, band interpolation and search for valleys (8 atoms, 10 bands, 568 irreducible k-points): 42 s on 4 vCPUs (AMD EPYC).", "Together these used 2.2 vCPU-hours."]}}